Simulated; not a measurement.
{"formula": "Ba2MgIn3Sn4", "space_group": "P-4m2", "property": "plasma frequency and Fermi velocity", "method": {"name": "r²SCAN", "program": "The DFT code and BoltzTraP2 26.3.1", "known_error": "In our tests on 28 metals, its plasma frequencies missed the measured ones by 13% in the median and were mostly too high, most of all in the magnets Fe and FeSn, at 1.7 and 2.6 times the measured."}, "notes": ["BoltzTraP2 interpolated the bands from 1092 irreducible k-points. The sums over the Fermi surface are at 300 K, without spin–orbit coupling. The plasma frequency is Drude's, unscreened. All electrons are taken to have one mean free path λ, which isn't calculated. Correlations that make electrons heavier are left out.", "The remaining notes are on the crystal's structure and ground state.", "r²SCAN puts grey tin, the reference for Sn, about 0.1 eV per atom too far below white tin, the metal (against the real difference in Mehl et al., arXiv:2010.07168). So a metal's formation energy can be about 0.1 eV too high for each Sn atom, as our fit to measured intermetallics also finds, with a wide scatter. That changes its energy above the hull only where elemental Sn is a competing phase."], "structure": {"cell": {"a": 5.257, "c": 11.284}, "sites": [["Ba", "2g", 0, 0.5, 0.2542], ["Mg", "1a", 0, 0, 0], ["In", "1b", 0.5, 0.5, 0], ["In", "2g", 0, 0.5, 0.6229], ["Sn", "1c", 0.5, 0.5, 0.5], ["Sn", "1d", 0, 0, 0.5], ["Sn", "2g", 0, 0.5, 0.8751]], "relaxed_in": "r²SCAN", "starting_structure": "a calculated one from the Alexandria database"}, "values": {"plasma_frequency_eV": 4.49, "rms_fermi_velocity_1e5_m_per_s": 9.45, "resistivity_times_mean_free_path_1e-16_ohm_m2": 25.2, "lowest_plasma_frequency_eV": 0.97, "highest_plasma_frequency_eV": 5.45, "resistivity_times_mean_free_path_along_best_axis_1e-16_ohm_m2": 17.4, "resistivity_times_mean_free_path_along_worst_axis_1e-16_ohm_m2": 248}, "ground_state": {"method": "r²SCAN", "program": "dft", "energy_above_hull_meV_per_atom": 33, "magnetic_order": "none"}, "notes_on_the_results": {"notes": ["The plasma frequency is 5.45 eV in the ab plane and 0.97 along c, with a root mean square of 4.49. On their own k-mesh, these sums have 0.27 states per eV and atom at the Fermi level.", "The resistivity times λ is 17.4 × 10⁻¹⁶ Ω m² in the ab plane and 248 along c, with a harmonic mean of 25.2."]}, "run_times": {"this_property": ["r²SCAN single point with band energies (10 atoms, 144 k-points, bands at 40 k-points): 30 s on 4 vCPUs (AMD EPYC).", "r²SCAN single point with band energies, 8 runs (10 atoms, 144 k-points): from 15 s (bands at 75 k-points) to 88 s (bands at 1,092 k-points) on 16 vCPUs (AMD EPYC), summing to 6.0 min.", "BoltzTraP2, band interpolation and Boltzmann transport, 5 runs (10 atoms): from 5 s (7 bands, 40 irreducible k-points) to 11 s (6 bands, 1,092 irreducible k-points) on 4 vCPUs (AMD EPYC), summing to 36 s.", "Together these used 1.7 vCPU-hours."]}}